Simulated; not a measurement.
{"formula": "GaAl2N3", "space_group": "Cc", "property": "point defect", "of": {"defect": "Ga on Al's site", "site": ["Al", "4a", 0, 0.2512, 0.4998]}, "method": {"name": "DD-RSH-CAM supercell at one k-point, with the atoms held where r²SCAN left them after a search in PBEsol, and corrected for its size", "program": "VASP 6.6.1, with our DFT code for the band gap and the permittivities, and pydefect 0.10.1 for the correction"}, "notes": ["An electron that might trap itself beside it wasn't sought. Only the nearest neighbours are listed, so longer bonds may be left out.", "The remaining notes are on the crystal's structure and ground state.", "The gap in r²SCAN is typically 20 to 30% too narrow, by our tests."], "values": {"host_band_gap_eV": 5.34, "stable_charges": [0], "transition_levels": []}, "structure": {"cell": {"a": 5.403, "b": 9.359, "c": 5.404, "beta": 109.48}, "sites": [["Ga", "4a", 0, 0.0844, 0], ["Al", "4a", 0, 0.2512, 0.4998], ["Al", "4a", 0.4993, 0.0831, 0.4998], ["N", "4a", 0.3692, 0.4123, 0.118], ["N", "4a", 0.3716, 0.245, 0.6281], ["N", "4a", 0.3837, 0.083, 0.1286]], "relaxed_in": "r²SCAN", "starting_structure": "a calculated one from the Alexandria database"}, "ground_state": {"method": "r²SCAN", "program": "our DFT code", "energy_above_hull_meV_per_atom": 18, "magnetic_order": "none"}, "notes_on_the_results": {"notes": ["Charges from +2 to −2 were calculated, in a supercell of 96 atoms whose images lie 10.8 Å apart. There, at one mean-value k-point, away from Γ, VASP relaxed 17 defect structures with PBEsol, and then, with r²SCAN, the best at each charge that the defect held. A relaxation stops, often at its first step in the second functional, once it is predicted to gain under 4 meV more in the first or 8 meV in the second, and that gain is counted. One that runs out of steps may have up to 50 meV left. The size correction (after Kumagai and Oba) uses a static permittivity of 8.5 to 8.6 by axis. Of two sites it is on the one that is lowest at a charge of 0, by 0.01 eV in PBEsol. Its other charges were started only there, and on another site its levels may differ.", "VASP then ran DD-RSH-CAM on one of the defect's structures and on the perfect cell, with the atoms held. Those are the states that were stable in r²SCAN or might become so, and the hybrid hasn't tested any other charge. The valence-band top is the perfect cell's highest level, moved by r²SCAN's step from its k-point to the true top, and the gap of 5.3 eV is DD-RSH-CAM's by our DFT code. DD-RSH-CAM's share of exact exchange falls from 100% at short range to 22% at long range, which is the inverse of the crystal's electronic permittivity, and is half way between at 0.3 Å.", "The defect is neutral at every Fermi level, with no level found in the gap. No positive state was found to be stable in the gap. No negative state was found to be stable in the gap.", "Counting from the valence-band top, the study from r²SCAN's energies, in HSE06's gap of 4.6 eV, has no level in the gap.", "At a charge of 0, it has 4 N at 1.94 Å, where Al had 4 N at 1.89 Å.", "The remaining notes are on the crystal's structure and ground state.", "Another structure of this formula, one from the Materials Project in space group Cm, lies 12 meV per atom below the crystal."], "on_the_method": {"known_error": "This sort of defect wasn't checked systematically, but donors' levels deeper than 0.1 eV were 0.4 eV from measured ones on average, and anion vacancies' 0.2 eV."}}, "run_times": {"this_property": ["Our DFT code, r²SCAN DFPT permittivity and Born charges with their ground state (12 atoms, 80 k-points, further k-points of its own for the field's response): 24 s on 16 vCPUs (Intel Xeon).", "Our DFT code, RPA@r²SCAN dielectric matrix at one q-point with its ground state (12 atoms, 5 k-points, 1,156 empty bands, 150 eV screening cutoff): 19 s on 16 vCPUs (AMD EPYC).", "Our DFT code, DD-RSH-CAM single point (12 atoms, 36 k-points): 33 s on 16 vCPUs (AMD EPYC).", "Our DFT code, DD-RSH-CAM's screened stand-in single point with band energies (12 atoms, 36 k-points, bands at 1 k-point): 29 s on 16 vCPUs (AMD EPYC).", "Our DFT code, r²SCAN single point (12 atoms, 80 k-points): 8 s on 4 vCPUs (AMD EPYC).", "Our DFT code, HSE06 single point with band energies (12 atoms, 36 k-points, bands at 1 k-point): 21 s on 16 vCPUs (AMD EPYC).", "Our DFT code, r²SCAN single point with band energies (12 atoms, 135 k-points, bands at 4 k-points): 12 s on 4 vCPUs (AMD EPYC).", "Our DFT code, r²SCAN DFPT Γ-point phonons, permittivity and Born charges with their ground state (12 atoms, 80 k-points, further k-points of its own for the field's response): 26 s on 16 vCPUs (AMD EPYC).", "pydefect, finite-size charge corrections, 16 runs: 2 to 3 s each on 4 vCPUs (AMD EPYC), summing to 38 s.", "Its runs, timed or not, include those on the perfect crystal, and the semilocal search for the defect's structures."]}}